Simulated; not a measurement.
{"title": "C in place of P, by its depth in InP(110)", "sort": "surface segregation", "process": "epitaxy on InP from the vapour, or its doping, pretreatment or contamination", "equation": "C (deep) + P (shallow) → C (shallow) + P (deep)", "surface": "InP(110): unreconstructed, and the face of cleavage rather than the usual one of growth. It is clean.", "series": [{"series": "surface segregation, as the face changes (dopant: C; its sublattice: anion sites; crystal: InP; cover: none)", "what_changes": "the face", "here": "(110)"}, {"series": "surface segregation, as the dopant changes (its sublattice: anion sites; crystal: InP; face: (110); cover: none)", "what_changes": "the dopant", "here": "C"}, {"series": "surface segregation, as the crystal changes (dopant: C; its sublattice: anion sites; face: (110); cover: none)", "what_changes": "the crystal", "here": "InP"}], "method": {"slab": "The slab has 9 atomic layers, and was built at the bulk's r²SCAN+rVV10 lattice constants. Its lowest layer is held, as is the underside's ending of H. The top's reconstruction and cover were chosen, and weren't tested against others. The dopant was relaxed from the lattice's sites. No other form, such as an interstitial, was searched for. For this record DFT relaxed all but the 24 held atoms of the slab's 120 (In₅₄P₅₃CH₁₂), in a periodic cell of 12.49 by 11.77 Å at 90° (1.47 nm²) that is 30 Å high.", "dft": "Plane-wave PAW DFT in our DFT code, with a cutoff of 510 eV (around which the plane waves fade out), a 2×2 mesh of k-points shifted from Γ by 0.5 and 0.5 of a step, Gaussian smearing of 0.02 eV and a dipole correction. Structures were converged on r²SCAN+rVV10's own forces, to 0.03 eV/Å unless a doubt says otherwise, by our optimiser, in which a learned potential only chooses the next point. Each energy is then a single point with a search for lower electronic states, magnetic ones included. The values in HSE06-D3(BJ), rev-vdW-DF2, RPBE and ωB97M-V are such single points on r²SCAN+rVV10's structures, and not those methods' own minima or saddles. RPBE has no dispersion term, so can put a state that dispersion binds, as it does a large adsorbed molecule, far too high.", "search": "Each slab was relaxed by DFT from the built lattice, with no search for rebuilt forms, so a lower form may exist.", "warnings": "The optimiser's points go through the program's interface for dynamics, which can warn of a trajectory's energy whenever the search jumps to an unrelated structure. A real change of electronic state at a given structure shows against its single point, and is then listed as a doubt."}, "known_errors": ["This sort of step missed our check against measurements. Against 6 measured segregation enthalpies on Si(001) and Ge(001), r²SCAN+rVV10 was off by 0.29 eV on average (53% of their mean size), and too low in 4. On the same structures the error was 0.30 eV (53%) in HSE06-D3(BJ), 0.26 eV (47%) in rev-vdW-DF2, 0.28 eV (51%) in RPBE. Of 9 differences over 0.3 eV between those cases, r²SCAN+rVV10 had the right sign in 8, and was off by 0.39 eV (72%) on average. The references are all one laboratory's, from growth that may not have reached equilibrium, and no compound was checked.", "On our structures, mostly of non-metals, VASP's single points repeated 133 of r²SCAN+rVV10's barriers to 0.008 eV on average (1% of their mean size), and 159 reaction energies to 0.012 eV (1%). A finer k-mesh moved such values by under 0.01 eV on average (under 1%), and by 0.17 eV at most.", "Segregation energies can depend more on the k-mesh than that average, where the dopant gives a carrier. A dopant can also give its carrier to the surface's own states, and its energy then needn't have levelled off by the deep reference's layer.", "Energies are electronic ones, extrapolated to no smearing, with no zero-point, thermal or entropy terms and no spin–orbit coupling. They hold for this slab and coverage, and the slab's size wasn't varied for this case."], "values": [{"quantity": "segregation energy to the top atomic layer", "definition": "The neutral slab's energy with the C atom there, less that with it in the sixth atomic layer, so it's negative where the shallower site is favoured. There is one C atom to 147 Å² of the face, so neither state is the dilute bulk's.", "eV": {"r²SCAN+rVV10": -0.16, "HSE06-D3(BJ)": -0.49, "rev-vdW-DF2": 0.17, "RPBE": 0.04}, "agreement": "The slab's 3 methods with dispersion disagree on the sign, and span 0.66 eV, or 412% of r²SCAN+rVV10's value. RPBE, without dispersion, has the opposite sign to r²SCAN+rVV10."}, {"quantity": "segregation energy to the second atomic layer", "definition": "As for the value before, at this site.", "eV": {"r²SCAN+rVV10": -0.11, "HSE06-D3(BJ)": -0.15, "rev-vdW-DF2": -0.05, "RPBE": -0.07}, "agreement": "The slab's 3 methods with dispersion agree on the sign, and span 0.10 eV, or 91% of r²SCAN+rVV10's value. RPBE, without dispersion, has the same sign as r²SCAN+rVV10."}, {"quantity": "segregation energy to the third atomic layer", "definition": "As for the value before, at this site.", "eV": {"r²SCAN+rVV10": 0.09, "HSE06-D3(BJ)": 0.07, "rev-vdW-DF2": 0.1, "RPBE": 0.11}, "agreement": "The slab's 3 methods with dispersion agree on the sign, and span 0.03 eV. RPBE, without dispersion, has the same sign as r²SCAN+rVV10."}, {"quantity": "segregation energy to the fourth atomic layer", "definition": "As for the value before, at this site.", "eV": {"r²SCAN+rVV10": -0.04, "HSE06-D3(BJ)": -0.05, "rev-vdW-DF2": -0.02, "RPBE": -0.02}, "agreement": "The slab's 3 methods with dispersion agree on the sign, and span 0.03 eV."}], "notes": ["HSE06-D3(BJ)'s values are less sure, since the program warned of the state “C in the second atomic layer”, the state “C in the third atomic layer”, the state “C in the fourth atomic layer” and the state “C in the sixth atomic layer” (gap may close)."], "states": {"about": "All of these are r²SCAN+rVV10's, unless a key names another method. An atom's number is its place in the cell, and a bonded neighbour is any atom within about 1.3 times the sum of the covalent radii, which at a saddle can be a mere contact. Atoms' moments are Hirshfeld's. A slab's gap and edges are those of the whole thin slab at its k-points, surface states and underside included, so they aren't the material's own. Those points omit Γ, so they can overstate even the slab's gap, and serve only to compare states. The dipole is the whole cell's, and is positive where its positive end is on top.", "each": [{"state": "C in the top atomic layer", "formula": "In₅₄P₅₃CH₁₂", "forms_relaxed_by_dft": 1, "bonded_neighbours_Å": {"C4": "In8 2.16, In7 2.16, In16 2.21"}, "bader_charges_e": {"C4": -1.13}, "moments_muB": {"cell": 1.0, "C4": 0.74}, "gap_eV": {"r²SCAN+rVV10": 1.54, "HSE06-D3(BJ)": 2.0}, "band_edges_from_the_vacuum_eV": {"r²SCAN+rVV10": {"highest_filled": -5.39, "lowest_empty": -3.84}, "HSE06-D3(BJ)": {"highest_filled": -5.57, "lowest_empty": -3.58}}, "dipole_e_Å": 0.08, "positions_Å": "C4 2.08 4.49 23.59; In7 0.09 5.32 23.63; In8 4.08 5.32 23.63; In16 2.08 2.91 22.05"}, {"state": "C in the second atomic layer", "formula": "In₅₄P₅₃CH₁₂", "forms_relaxed_by_dft": 1, "bonded_neighbours_Å": {"C20": "In8 2.18, In22 2.22, In23 2.22, In32 2.22"}, "bader_charges_e": {"C20": -1.35}, "moments_muB": {"cell": 0.99}, "gap_eV": {"r²SCAN+rVV10": 0.07, "HSE06-D3(BJ)": 0.17}, "band_edges_from_the_vacuum_eV": {"HSE06-D3(BJ)": {"highest_filled": -5.81, "lowest_empty": -5.64}}, "dipole_e_Å": -0.19, "positions_Å": "In8 4.17 5.72 23.36; C20 4.16 7.30 21.85; In22 2.34 8.56 22.03; In23 5.99 8.56 22.03; In32 4.16 6.00 20.04"}, {"state": "C in the third atomic layer", "formula": "In₅₄P₅₃CH₁₂", "forms_relaxed_by_dft": 1, "bonded_neighbours_Å": {"C28": "In40 2.21, In32 2.22, In31 2.22, In16 2.23"}, "bader_charges_e": {"C28": -1.36}, "moments_muB": {"cell": 0.83}, "gap_eV": {"r²SCAN+rVV10": 0.04, "HSE06-D3(BJ)": 0.11}, "band_edges_from_the_vacuum_eV": {"HSE06-D3(BJ)": {"highest_filled": -5.74, "lowest_empty": -5.63}}, "dipole_e_Å": -0.11, "positions_Å": "In16 2.08 3.11 21.71; C28 2.08 4.35 19.85; In31 0.26 5.63 19.84; In32 3.90 5.63 19.84; In40 2.08 3.06 18.07"}, {"state": "C in the fourth atomic layer", "formula": "In₅₄P₅₃CH₁₂", "forms_relaxed_by_dft": 1, "bonded_neighbours_Å": {"C44": "In56 2.21, In32 2.21, In47 2.22, In46 2.22"}, "bader_charges_e": {"C44": -1.36}, "moments_muB": {"cell": 0.62}, "gap_eV": {"r²SCAN+rVV10": 0.02, "HSE06-D3(BJ)": 0.09}, "dipole_e_Å": -0.06, "positions_Å": "In32 4.16 6.00 19.57; C44 4.16 7.29 17.77; In46 2.35 8.56 17.81; In47 5.98 8.56 17.81; In56 4.16 6.00 15.98"}, {"state": "C in the sixth atomic layer", "formula": "In₅₄P₅₃CH₁₂", "forms_relaxed_by_dft": 1, "bonded_neighbours_Å": {"C68": "In56 2.21, In80 2.21, In70 2.22, In71 2.22"}, "bader_charges_e": {"C68": -1.36}, "moments_muB": {"cell": 0.45}, "gap_eV": {"r²SCAN+rVV10": 0.02, "HSE06-D3(BJ)": 0.09}, "dipole_e_Å": 0.08, "positions_Å": "In56 4.16 6.00 15.43; C68 4.16 7.27 13.62; In70 2.34 8.55 13.62; In71 5.98 8.55 13.62; In80 4.16 5.99 11.82"}]}, "run_times": ["r²SCAN+rVV10 relaxation in our DFT code, with the learned potential PET-MAD choosing the steps, 5 runs (120 atoms): 602 to 1,860 s each on 16 vCPUs (AMD EPYC, Intel Xeon).", "r²SCAN+rVV10 single point in our DFT code, with a search for lower electronic states, 5 runs (120 atoms): 254 to 1,474 s each on 16 vCPUs (AMD EPYC, AMD EPYC 9755, Intel Xeon).", "rev-vdW-DF2 single point in our DFT code, with a search for lower electronic states, 5 runs (120 atoms): 205 to 451 s each on 16 vCPUs (AMD EPYC, Intel Xeon).", "RPBE single point in our DFT code, with a search for lower electronic states, 5 runs (120 atoms): 133 to 446 s each on 16 vCPUs (AMD EPYC, AMD EPYC 9755).", "HSE06-D3(BJ) single point in our DFT code, with a search for lower electronic states, 4 runs (120 atoms): 865 to 897 s each on 32 vCPUs (AMD EPYC 9755).", "ωB97M-V single point in our DFT code, with a search for lower electronic states (120 atoms): 111 s on one H100.", "HSE06-D3(BJ) single point in our DFT code, with a search for lower electronic states (120 atoms): 34 s on one H100."]}